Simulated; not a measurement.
{"formula": "Ba(BF4)2", "space_group": "C2/m", "property": "point defect", "of": {"defect": "Ba vacancy"}, "method": {"name": "r²SCAN supercell at one k-point, searched from several starting structures in PBEsol, corrected for its size, and set against HSE06's band edges", "program": "VASP 6.6.1, with our DFT code for the band edges and the permittivity, and pydefect 0.10.1 for the correction", "known_error": "This sort of defect wasn't checked systematically, but donors' levels deeper than 0.1 eV were 0.4 eV from measured ones on average, and anion vacancies' 0.6 eV; formation energies were 0.5 eV off for Schottky and Frenkel pairs, nearly all in halides, and a like calculation of neutral oxygen vacancies was 0.8 eV off."}, "notes": ["Charges from +4 to −2 were calculated, in a supercell of 55 atoms whose images lie 9.5 Å apart. There, at one mean-value k-point, away from Γ, VASP relaxed 41 defect structures with PBEsol, and then, with r²SCAN, the best at each charge that the defect held. A relaxation stops, often at its first step in the second functional, once it is predicted to gain under 4 meV more in the first or 8 meV in the second, and that gain is counted. One that runs out of steps may have up to 50 meV left. The size correction (after Kumagai and Oba) uses a static permittivity of 5.1 to 7.6 by axis.", "The remaining notes are on the crystal's structure and ground state.", "The gap of a halide in r²SCAN is typically 25 to 35% too narrow, by our tests."], "caution": "Some of these results are doubtful; see the notes after them.", "values": {"stable_charges": null, "transition_levels": null, "formation_energy_with_fermi_level_at_valence_band_top_eV": null, "formation_energy_with_fermi_level_in_mid_gap_eV": null}, "structure": {"cell": {"a": 12.531, "b": 5.024, "c": 4.746, "beta": 111.95}, "sites": [["Ba", "2a", 0, 0, 0], ["B", "4i", 0.3481, 0, 0.2873], ["F", "4i", 0.2293, 0, 0.1421], ["F", "4i", 0.4004, 0, 0.0686], ["F", "8j", 0.1153, 0.2711, 0.5345]], "relaxed_in": "r²SCAN", "starting_structure": "a measured one from the Crystallography Open Database"}, "ground_state": {"method": "r²SCAN", "program": "our DFT code", "energy_above_hull_meV_per_atom": 0, "magnetic_order": "none"}, "notes_on_the_results": {"notes": ["The band edges are HSE06's, by our DFT code, 10.6 eV apart. Aligned by the mean electrostatic potential, HSE06's valence-band top lies 1.16 eV below r²SCAN's, and its conduction-band bottom 0.30 eV above r²SCAN's, whose gap is 9.16 eV with the supercell's settings. Unless it is said below, a deep level stays put while those edges move, so its depth changes by that edge's shift.", "The defect's levels aren't settled, since at a charge of +4, +2 and 0 the whole cell rearranged.", "The study goes on without counting those runs of the defect, so none of the numbers below is settled. That leaves no calculated state at a charge of +4, though one there may be stable. It may lie far lower, so any formation energy below may be far too high, and any charge beyond those that were calculated is a guess. As the Fermi level rises through the gap, the defect's charge goes from 0 to −1, then −2. (0/−1) isn't settled: at a charge of 0, a state that holds its hole may be missing. (−1/−2) lies 3.28 eV above the valence-band top and 7.34 eV below the conduction-band bottom: its hole traps itself on a pair of F that were 2.31 Å apart. That comes from the closed shell's own orbital, counted from the band edge, which avoids the self-interaction that spreads such a carrier. This level moves with that edge, so HSE06's shift is no part of its depth. It isn't known whether the defect can turn positive.", "At a charge of −2, its 10 nearest F (at first 2.69 to 2.88 Å away) move about 0.1 Å outwards. At a charge of −1 the defect has the trapped hole. It is shared by two F, which close from 2.31 to 1.95 Å and hold 60% and 38% of its orbital.", "Formation energy, not settled: −2.88 eV with the Fermi level in mid-gap (4.21 eV or less at the valence-band top and −13.51 eV at the conduction-band bottom), under the conditions of growth that favour the defect most, with a chemical potential, counted from the element at 0 K, of −12.35 eV for Ba, in equilibrium with F₂ gas at 1000 K and 1 bar and solid BF₃ from the Materials Project. Under the conditions that favour it least, it costs 8.37 eV more. Where the energy is below zero, the defect would form until it had moved the Fermi level.", "At a charge of −1 the defect can capture an electron from the conduction-band bottom, which frees 7.34 eV. Its luminescence isn't settled, since its levels aren't, so these numbers are only for information. The atoms then move, by 7.8 amu^½ Å in mass-weighted distance, and give 2.60 eV to phonons, so the emission peaks at 4.74 eV. Of that relaxation, 0.67 eV is the correction for the cell's size, mostly for the ions' polarisation beyond it. The motion and its forces are only those within the cell. By the forces that set off that motion, the phonons' mean energy is 84 meV, and so the Huang–Rhys factor is 31. That makes the band 1.10 eV wide at half its height in the cold, and 1.14 eV at 300 K. The two states' parabolas cross 2.2 eV up, which is the classical barrier to capture without light. Any error in HSE06's gap passes into these energies.", "At a charge of +4, +2 and 0 at least one starting structure didn't settle, or rearranged the whole cell, and is left out. At a charge of 0 or above, the vacancy's holes can bond the anions around it in many ways. So further starting structures brought those anions together, or moved one towards the empty site. The most promising new structures, if any, were also relaxed in r²SCAN, and count where it finds them clearly lower. A still lower one isn't ruled out.", "These further numbers aren't settled. States at a charge of +4, +2 and 0 aren't counted, since the whole cell rearranged. If they are counted, then by r²SCAN's own states, at +4, +2, +1, 0, −1 and −2, without the trapped one, (0/−2) lies 2.07 eV above the valence-band top, the metastable (0/−1) lies 3.23 eV above the valence-band top, the uncounted state at a charge of +4 misses being stable by 2.80 eV and the uncounted state at a charge of +2 misses being stable by 0.16 eV. A carrier in a wide orbital is counted from its band edge there, and moves with it from r²SCAN to HSE06. The energy of so spread a hole depends on the cell. At its one k-point, the perfect crystal's highest filled level lies 0.02 eV below the valence-band top."]}, "run_times": {"this_property": ["Our DFT code, r²SCAN single point (11 atoms, 64 k-points): 7 s on 4 vCPUs (AMD EPYC).", "Our DFT code, HSE06 single point with band energies (11 atoms, 32 k-points, bands at 1 k-point): 20 s on 16 vCPUs (AMD EPYC).", "Our DFT code, r²SCAN single point with band energies (11 atoms, 147 k-points, bands at 4 k-points): 12 s on 4 vCPUs (AMD EPYC).", "Our DFT code, r²SCAN DFPT Γ-point phonons, permittivity and Born charges with their ground state (11 atoms, 64 k-points, further k-points of its own for the field's response): 14 s on 16 vCPUs (AMD EPYC).", "pydefect, finite-size charge corrections, 46 runs: 1 to 3 s each on 4 vCPUs, summing to 1.7 min.", "Its runs, timed or not, include those on the perfect crystal, and any on an element, but not those behind its hull of competing phases."]}}